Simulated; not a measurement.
{"formula": "YNiBi", "space_group": "F-43m", "property": "quasiparticle band gap", "method": {"name": "G₀W₀ from r²SCAN with the DFT code's correction for the incomplete basis, without phonons or spin–orbit coupling, but for the values that name the coupling", "program": "The DFT code, with the basis correction from", "known_error": "In our tests on 9 compounds of Fe, Co or Ni, G₀W₀ from r²SCAN with the basis correction and the self-energy's diagonal alone missed 9 measured band gaps by 0.3 eV on average (by 35% in the median) and by 0.4 at worst, and was too wide in 8 and too narrow in 1. Spin–orbit coupling was included in 7 of those tests. In our tests on nine simple compounds of Tl, Pb or Bi, with an extrapolated basis, G₀W₀ from r²SCAN was 0.3 eV too wide on average with spin–orbit coupling."}, "notes": ["If the gap lies between d levels of Ni, it is among the least sure in GW, and can change by over 0.5 eV with the functional that GW starts from.", "For the gap with spin–orbit coupling, each band edge is moved as the coupling moves it in r²SCAN."], "structure": {"cell": {"a": 6.449}, "sites": [["Y", "4a", 0, 0, 0], ["Ni", "4c", 0.25, 0.25, 0.25], ["Bi", "4b", 0.5, 0.5, 0.5]], "relaxed_in": "r²SCAN", "starting_structure": "a calculated one from the Materials Project"}, "values": {"band_gap_eV": 0.47, "gap_type": "indirect", "valence_top_at": "Γ", "conduction_bottom_at": "X", "least_direct_gap_eV": 0.97, "least_direct_gap_at": "Γ", "numerical_error_eV": 0.25, "quasiparticle_weight_at_valence_top": 0.76, "quasiparticle_weight_at_conduction_bottom": 0.71, "gap_between_the_same_states_in_r²SCAN_eV": 0.3, "gap_between_the_same_states_with_bare_exchange_eV": 1.6, "band_gap_with_spin_orbit_eV": 0.39, "least_direct_gap_with_spin_orbit_eV": 0.85}, "ground_state": {"method": "r²SCAN", "program": "dft", "energy_above_hull_meV_per_atom": 0, "band_gap_eV": 0.31, "band_gap_with_spin_orbit_eV": 0.22, "magnetic_order": "none"}, "notes_on_the_results": {"notes": ["On 216 k-points, with the screening and the empty bands cut off at 100 eV, G₀W₀'s gap is an unconverged 0.80 eV between the final edge states. Extrapolating the mesh, from 64 and 216 points, changes that by +0.03 eV. The DFT code's own correction for the incomplete basis, taken from two further runs on that finer mesh, one without it and one with it and with the program's own choice of bands and screening cutoff, changes it by −0.36 eV. The numerical error is about ±0.25 eV, mostly from the basis. The basis's share of that error isn't measured for this crystal, but is taken as 40% of the correction, and at least 0.25 eV.", "The compact d levels of Ni converge very slowly with the basis in GW, so where they form a band edge, the gap rests on the DFT code's correction for that basis, and may be off by a few tenths of an eV.", "With the coupling, r²SCAN's least direct gap is 0.77 eV. Its bands are taken not to be inverted, since the states on the gap's two sides don't exchange their weights on the elements.", "As is usual, this G₀W₀ takes only the self-energy's diagonal, and linearises the quasiparticle equation. The weights Z are from the runs without the basis correction.", "The DFT code gives the quasiparticle levels and their correction for the basis, and our own scripts extrapolate them in k-points and interpolate them onto a denser mesh of k-points."]}, "run_times": {"this_property": ["G₀W₀@r²SCAN quasiparticle energies with their ground state, 2 runs (3 atoms, 174 bands, 100 eV screening cutoff): 11 s (4×4×4 k-mesh) and 22 s (6×6×6 k-mesh) on 4 vCPUs (AMD EPYC).", "r²SCAN single point with band energies, 3 runs (3 atoms): from 4 s (7×7×7 k-mesh, bands at 13 k-points) to 5 s (6×6×6 k-mesh, bands at 7 k-points) on 4 vCPUs (AMD EPYC), summing to 14 s.", "G₀W₀@r²SCAN quasiparticle energies without the basis correction, with their ground state (3 atoms, 6×6×6 k-mesh, 174 bands, 100 eV screening cutoff): 24 s on 4 vCPUs (Intel Xeon).", "G₀W₀@r²SCAN quasiparticle energies with the basis correction, with their ground state (3 atoms, 6×6×6 k-mesh, 123 bands, 100 eV screening cutoff): 27 s on 4 vCPUs (Intel Xeon).", "r²SCAN+SOC single point with band energies, 2 runs (3 atoms, 6×6×6 k-mesh): 7 s (bands at 7 k-points) and 9 s (with a search for the band edges over many further k-points) on 4 vCPUs (AMD EPYC).", "Together these used 7.6 vCPU-minutes."]}}